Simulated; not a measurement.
{"step": "Ti(NH)Cl* → TiNCl* + H*", "face": "TiN(100)", "about": "Part of a network of reactions for the thermal atomic layer deposition of TiN on itself. The slab was cut from the crystal at rev-vdW-DF2's lattice (a = 4.230 Å), and is 6.4 Å thick, with its lowest 50% of atoms held and N and Ti outermost. In rev-vdW-DF2 it had the lowest surface energy of 6 endings with the film's own formula, of 6 low-index faces that aren't polar, each in its smallest cell. In rev-vdW-DF2's tests of this slab with Cl, CO and an adatom, a finer k-mesh than the energies' moved an energy of adsorption by up to 0.03 eV (1.4%), a wider cell (where the site was the same) by 0.010 eV (0.5%), and more held layers by 0.12 eV (6.2%), where the percentages are of those energies' mean size. Its low work function can bring the program's warning of density in the vacuum, but 7.5 Å more vacuum moved the energies of NH₃, NH₂ and Br by under 0.001 eV (0.1% of their binding). Vibrations are taken on a rigid slab, so by the reduced mass the stretch of a bond to one of its N, other than H's, can be a quarter or more too low.", "method": "Plane-wave PAW DFT in our DFT code. rev-vdW-DF2 made the structures and vibrations, from starts that learned potentials proposed, and r²SCAN+rVV10, optB88-vdW and RPBE are single points on those structures. optB88-vdW is close kin to rev-vdW-DF2, so their agreement shows little, and RPBE has no dispersion, so it binds large fragments too weakly. A star marks what is adsorbed. Each fragment is alone in its cell on a clean face, where a film that grows is crowded and rough. Energies are electronic, with no zero-point energy unless they say so. The slab is Ti48N48, with its lowest 48 atoms held, in a cell of 1.07 nm² by 22.5 Å, with a dipole correction. Its k-mesh is 2×2 shifted for structures and 3×3 for energies, which are extrapolated from a Gaussian smearing of 0.2 eV. Each energy had a search for lower electronic states. rev-vdW-DF2's also tested for a magnet, and the other methods have spin only where it found one. Wavenumbers are with the slab held still, so by the reduced mass the stretch of a bond to one of its atoms is too low, by up to about half where that atom is much the lighter. Reactants and products are each at their lowest found, and apart, from runs that aren't among those timed here. Atoms count as bonded within 1.22 times the sum of their covalent radii plus 0.1 Å, and hollows of different stacking aren't told apart.", "search": "The learned potential PET-MAD began 18 scans and 40 guesses with the bonds half made, and refined the lowest, which it also tried at 24 other places. Another learned potential climbed from 32 copies of the lowest tops. DFT tried 1 of the lowest paths, and a lower one may exist. Moves between sites and conformers are taken to be faster than the step. One calculator jumped between all these structures, which is the likely cause of any warning on its trajectory's energy.", "known_errors": ["Against 15 barriers of small molecules on Ru, Rh, Ir and NiAl, derived from measurements (three are those of functionals that match molecular beams, one of them RPBE), the mean absolute error was 0.41 eV (46% of the mean size) in rev-vdW-DF2, 0.50 (55%) in r²SCAN+rVV10, 0.35 (39%) in optB88-vdW and 0.16 (18%) in RPBE. On average rev-vdW-DF2 put the 7 from the gas 0.56 eV (77%) too low, the 5 splittings on the surface 0.29 eV (31%) too low and the 3 recombinations 0.28 eV (22%) too high. In rev-vdW-DF2, 29 differences between them of over 0.2 eV (0.87 on average) were 58% off, and 86% had the right sign. So rev-vdW-DF2 missed our pass mark (0.2 eV and 25%, with differences under 50% off and 85% right in sign). RPBE met it. Trends between faces are barely tested. No measured case had a halogen, a precursor or a large ligand, or was on Mo or a silicide.", "In all 26 whole reactions that were checked against tabulated enthalpies (of metal halides, carbonyls and RuO₄), all four methods put the way from the gaseous precursor to the film too far uphill, by a mean 1.6 to 1.9 eV a molecule (47% to 57% of the mean size). Their spread doesn't show this error, and how it's shared among the steps is unknown.", "A random 162 steps were searched again on PET-MAD alone, about three times as hard and from another seed. In rev-vdW-DF2 its top was over 0.1 eV lower (about 14% of a typical barrier) in 24, and that much higher in 11. Only 10 of the lower ones were converged saddles that lead to the products, and those were at most 0.5 eV lower.", "As a test of the program alone, VASP made r²SCAN+rVV10 single points on the same structures for 1099 steps of smaller fragments without spin. Its barriers differed from our DFT code's by a mean 0.004 eV (0.6% of their mean size), and by at most 0.03."], "outcome": "The top is a saddle that was converged on DFT's forces, with a negative curvature along its mode. DFT relaxations from its two sides gave the structures before and after it. Those could stop at 0.05 eV/Å, so either may be a shelf and no true minimum.", "top_above_the_reactants_eV": {"rev-vdW-DF2": 0.96, "r²SCAN+rVV10": 0.95, "optB88-vdW": 0.98, "RPBE": 0.98, "range": "0.03 eV, 3% of their mean size (0.03 eV without RPBE)"}, "reaction_energy_eV": {"rev-vdW-DF2": 1.01, "r²SCAN+rVV10": 0.77, "optB88-vdW": 0.9, "RPBE": 0.87, "range": "0.24 eV, 27% of their mean size (0.24 eV without RPBE)", "signs": "agree"}, "rates": {"about": "By transition-state theory, at kT/h over the highest in free energy of the top and the two sides, with no tunnelling, diffusion or count of equivalent paths. Where two fragments meet, a constant is per site, and is to be multiplied by both coverages. The adsorbate's atoms vibrate harmonically on a rigid slab, with imaginary modes and those under 50 cm⁻¹ raised to that, which understates the entropy of what is loosely bound.", "°C": [200, 300, 400], "forward": {"rev-vdW-DF2_zero_point_change_to_the_top_eV": -0.11, "rev-vdW-DF2_prefactor_over_the_top_at_300_°C_per_s": "2.7e+12", "log10_rate_constant_per_s": {"rev-vdW-DF2": [3.3, 4.9, 6.1], "r²SCAN+rVV10": [3.5, 5.0, 6.1], "optB88-vdW": [3.1, 4.8, 5.9], "RPBE": [3.1, 4.8, 5.9], "range": [0.4, 0.2, 0.2], "range_without_RPBE": [0.4, 0.2, 0.2]}}, "backward": {"rev-vdW-DF2_zero_point_change_to_the_top_eV": 0.0, "rev-vdW-DF2_prefactor_over_the_top_at_300_°C_per_s": "3.1e+12", "log10_rate_constant_per_s": {"rev-vdW-DF2": [13.0, 12.9, 12.9], "r²SCAN+rVV10": [10.6, 10.9, 11.2], "optB88-vdW": [11.7, 11.8, 11.9], "RPBE": [11.3, 11.6, 11.7], "range": [2.4, 2.0, 1.7], "range_without_RPBE": [2.4, 2.0, 1.7]}}}, "in_rev-vdW-DF2": {"apart": {"Ti(NH)Cl*": "Ti to 1 N and 4 Ti; Cl to 1 Ti; N to 1 Ti", "TiNCl*": "Ti to 1 N and 4 Ti; Cl to 1 Ti; N to 1 Ti", "H*": "H to 1 Ti"}, "along_the_path": {"before": {"eV_against_the_top_on_the_structures_mesh": -0.97, "parting_N3–H4_Å": 1.02, "bonded": "Ti to 1 N and 4 Ti; Cl to 1 Ti; N to 1 Ti"}, "top": {"eV_against_the_top_on_the_structures_mesh": 0.0, "parting_N3–H4_Å": 1.45, "bonded": "Ti to 1 N and 4 Ti; Cl to 1 Ti; N to 1 Ti"}, "after": {"eV_against_the_top_on_the_structures_mesh": -1.15, "parting_N3–H4_Å": 2.79, "bonded": "Ti to 1 N and 4 Ti; Cl to 1 Ti; N to 1 Ti; H to 1 Ti"}}, "at_the_top": {"bonds_to_the_slab_Å": {"Ti1–N(s)": [1.92], "Ti1–Ti(s)": [2.82, 2.88, 3.0, 3.1], "Cl2–Ti(s)": [2.68], "N3–Ti(s)": [1.94]}, "own_bonds_Å": {"Ti1–Cl2": 2.38, "Ti1–N3": 1.79, "Ti1–H4": 1.76}, "bader_charge_e": -0.58, "bader_charges_e": {"Ti1": 1.43, "Cl2": -0.72, "N3": -1.15, "H4": -0.13}, "work_function_eV": {"clean": 3.17, "with_it": 4.07}, "d_band_centre_of_the_bonded_atoms_when_clean_eV": 0.79, "largest_move_of_a_slab_atom_Å": 0.33, "wavenumbers_cm-1": "1208i 73 120 128 167 236 276 372 504 770 785 1641", "structure_Å": "Ti1 0.00 0.00 1.92; Cl2 0.68 -2.17 2.61; N3 -0.44 1.73 2.05; H4 -1.56 0.83 1.89; Ti(s) 0.57 -2.16 -0.07; Ti(s) -0.29 2.18 0.16; Ti(s) 2.28 0.46 -0.12; Ti(s) -2.04 -0.41 -0.07; N(s) 0.13 -0.01 0.00"}}, "notes": ["In rev-vdW-DF2 the top lies below the reactants or the products, so the barrier is only the rise to the higher of those."], "run_times": ["a search for a fragment's poses with the learned potential PET-MAD (100 atoms): 559 s on 16 vCPUs (Intel Xeon).", "a search for a step's saddles with the learned potential PET-MAD (100 atoms): 672 s on 16 vCPUs (AMD EPYC).", "rev-vdW-DF2 search for a saddle and its ends in our DFT code, with the learned potential PET-MAD choosing the steps (100 atoms): 448 s on 16 vCPUs (AMD EPYC).", "rev-vdW-DF2 relaxation of a slab in our DFT code (96 atoms): 72 s on 16 vCPUs (Intel Xeon).", "rev-vdW-DF2 single point on a slab in our DFT code, with a search for lower electronic states, 3 runs (96 to 100 atoms): 50 to 368 s each on 16 vCPUs (AMD EPYC, Intel Xeon).", "r²SCAN+rVV10 single point on a slab in our DFT code, with a search for lower electronic states, 2 runs (96 to 100 atoms): 131 to 400 s each on 16 vCPUs (AMD EPYC, Intel Xeon).", "optB88-vdW single point on a slab in our DFT code, with a search for lower electronic states, 2 runs (96 to 100 atoms): 50 to 105 s each on 16 vCPUs (AMD EPYC, Intel Xeon).", "RPBE single point on a slab in our DFT code, with a search for lower electronic states, 2 runs (96 to 100 atoms): 46 to 47 s each on 16 vCPUs (AMD EPYC, Intel Xeon).", "searches for saddles and their ends with a learned potential, and not DFT (100 atoms): 16 s on one shared H100.", "rev-vdW-DF2 force constants of an adsorbate by finite differences in our DFT code (100 atoms): 244 s on 16 vCPUs (AMD EPYC)."]}